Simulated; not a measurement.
{"formula": "RbK3H4", "space_group": "I4/mmm", "property": "spin–orbit splittings at the band edges", "method": {"name": "r²SCAN with spin–orbit coupling", "program": "dft", "known_error": "In our tests on 11 semiconductors with no atom heavier than tellurium, r²SCAN's split-off energies were typically 5% under the measured ones (in Carrier and Wei, arXiv:cond-mat/0403409), while its gaps are usually too narrow, and its spin splittings have had only one test against measurement (Sakano et al., arXiv:1205.3005)."}, "notes": ["The bands, and so the gap, were made self-consistent with spin–orbit coupling, with no atom moved.", "The crystal has an inversion, which with time reversal keeps every level twofold, so no band's spins are split.", "Coordinates of k are in the reciprocal axes of the conventional cell.", "The remaining notes are on the crystal's structure and ground state.", "The gap in r²SCAN is typically 20 to 30% too narrow, by our tests."], "structure": {"cell": {"a": 5.759, "c": 11.485}, "sites": [["Rb", "2a", 0, 0, 0], ["K", "2b", 0, 0, 0.5], ["K", "4d", 0, 0.5, 0.25], ["H", "4c", 0, 0.5, 0], ["H", "4e", 0, 0, 0.2582]], "relaxed_in": "r²SCAN", "starting_structure": "a calculated one from the Alexandria database"}, "values": {"r²SCAN_gap_without_the_coupling_eV": 3.53, "r²SCAN_gap_with_the_coupling_eV": 3.53, "valence_top_at": "zone-boundary point k = (0.5, 0.5, 0)", "conduction_bottom_at": "zone-boundary point k = (0.5, 0.5, 0)", "valence_spin_splitting_meV": 0, "valence_spin_splitting_coefficient_α_eV_Å": 0, "conduction_spin_splitting_meV": 0, "conduction_spin_splitting_coefficient_α_eV_Å": 0}, "ground_state": {"method": "r²SCAN", "program": "dft", "energy_above_hull_meV_per_atom": 6, "magnetic_order": "none"}, "notes_on_the_results": {"notes": ["Without the coupling, neither edge is a threefold level that lies clear of the other bands, so no split-off energy is given."]}, "run_times": {"this_property": ["r²SCAN+SOC single point with band energies (8 atoms, 75 k-points, with a search for the band edges over many further k-points): 7 s on 16 vCPUs (AMD EPYC)."]}}